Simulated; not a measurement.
{"formula": "BaPbGeO4", "space_group": "P2_12_12_1", "property": "band gap", "method": {"name": "HSE06, without phonons or spin–orbit coupling, but for the values that name the coupling", "program": "dft", "known_error": "In our tests on 56 compounds of Tl, Pb or Bi, HSE06 without spin–orbit coupling missed the measured gap by 0.5 eV on average, and was usually too wide."}, "notes": ["HSE06's band edges were sought on its k-mesh, at points where the ground state's bands lie at or near their edges, and where its own levels pointed to a narrower gap. So a place that symmetry doesn't fix is usually taken from those bands, and is only rough.", "The change that spin–orbit coupling makes to the gap is from HSE06 made self-consistent with it.", "In our tests on 16 gaps under 4 eV, HSE06 with the coupling was 0.2 eV narrower than measured on average, and it can be 1 eV narrower in an ionic crystal.", "Coordinates of k are in the reciprocal axes of the conventional cell."], "values": {"band_gap_eV": 4.73, "gap_type": "indirect", "valence_top_at": "near k = (0.31, 0.44, 0)", "conduction_bottom_at": "near k = (0.5, 0.33, 0.48)", "least_direct_gap_eV": 4.81, "least_direct_gap_at": "near k = (0.4, 0.42, 0)", "band_gap_with_spin_orbit_eV": 4.42, "gap_type_with_spin_orbit": "indirect, but nearly direct", "least_direct_gap_with_spin_orbit_eV": 4.44}, "structure": {"cell": {"a": 6.23, "b": 7.69, "c": 10.209}, "sites": [["Ba", "4a", 0.0222, 0.2503, 0.2142], ["Pb", "4a", 0.0688, 0.4508, 0.5909], ["Ge", "4a", 0.0198, 0.958, 0.5902], ["O", "4a", 0.0636, 0.5496, 0.0603], ["O", "4a", 0.0885, 0.7388, 0.5553], ["O", "4a", 0.2, 0.4829, 0.801], ["O", "4a", 0.2434, 0.0482, 0.6662]], "relaxed_in": "r²SCAN", "starting_structure": "a calculated one from the Materials Project"}, "ground_state": {"method": "r²SCAN", "program": "dft", "energy_above_hull_meV_per_atom": 0, "band_gap_eV": 3.95, "band_gap_with_spin_orbit_eV": 3.63, "magnetic_order": "none"}, "run_times": {"this_property": ["HSE06 single point with band energies, 2 runs (28 atoms): 81 s (8 k-points, bands at 5 k-points) and 1.8 min (12 k-points, bands at 10 k-points) on 16 vCPUs (AMD EPYC).", "HSE06+SOC single point with band energies (28 atoms, 8 k-points, bands at 5 k-points): 6.5 min on 32 vCPUs (AMD EPYC).", "Together these used 4.3 vCPU-hours."]}}